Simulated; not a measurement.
{"formula": "Ba3LuRuIrO9", "space_group": "P6_3mc", "property": "Bader charges", "method": {"name": "r²SCAN, with Bader's analysis of the density", "program": "our DFT code", "known_error": "In our tests on over 100 crystals, our DFT code's and VASP's mean charges of an element differed by 0.01 e in the median, and by about 0.3 e at most, in perchlorates, where our DFT code's match a calculation with all the electrons."}, "notes": ["Sites are numbered by element in the order of the structure's list, and are given only where an element's atoms differ by 0.05 e or more.", "A Bader charge is not an oxidation state: in a salt it's usually smaller, and in an alloy it also counts how the atoms share the space.", "Our own script averages the atoms' charges, and gives any maximum of the density on a bond between two like atoms of a non-metal or metalloid to those atoms.", "The values leave out spin–orbit coupling.", "The remaining notes are on the crystal's structure and ground state.", "The magnetic orders were compared without spin–orbit coupling, which is strong on Ru, and can change which is lowest.", "r²SCAN can choose the wrong magnetic order, or give one to a crystal that really has none."], "caution": "The crystal's structure or ground state is in some doubt; see the notes after the results.", "structure": {"cell": {"a": 5.856, "c": 14.414}, "sites": [["Ba", "2a", 0, 0, 0], ["Ba", "2b", "1/3", "2/3", 0.1552], ["Ba", "2b", "1/3", "2/3", 0.8394], ["Lu", "2a", 0, 0, 0.2485], ["Ru", "2b", "1/3", "2/3", 0.4123], ["Ir", "2b", "1/3", "2/3", 0.5859], ["O", "6c", 0.1755, 0.8245, 0.3376], ["O", "6c", 0.1749, 0.8251, 0.6655], ["O", "6c", 0.49, 0.51, 0.4977]], "relaxed_in": "r²SCAN", "starting_structure": "a calculated one from the Materials Project"}, "values": {"mean_charges_e": {"Ba": 1.61, "Lu": 2.17, "Ru": 1.97, "Ir": 1.74, "O": -1.19}, "charges_of_unlike_sites_e": {"O1": -1.22, "O2": -1.25, "O3": -1.1}, "mean_basin_volumes_Å3": {"Ba": 22.4, "Lu": 11.2, "Ru": 9.7, "Ir": 11.5, "O": 12.7}}, "ground_state": {"method": "r²SCAN", "program": "our DFT code", "energy_above_hull_meV_per_atom": 2, "magnetic_order": "antiferromagnetic"}, "notes_on_the_results": {"notes": ["The remaining notes are on the crystal's structure and ground state.", "The ground state's band edges weren't searched for again with spin–orbit coupling, so its gap with that may be too wide.", "Without a U, the gap in r²SCAN of a compound with moments on an open d shell can be several times too narrow."]}, "run_times": {"this_property": ["Our DFT code, r²SCAN single point with Bader charges (60 atoms, 72 k-points, spin-polarised): 9.0 min on 16 vCPUs (Intel Xeon)."]}}